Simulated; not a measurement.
{"formula": "KBeAsO4", "space_group": "I-4", "property": "spin–orbit splittings at the band edges", "method": {"name": "r²SCAN with spin–orbit coupling", "program": "dft", "known_error": "In our tests on 11 semiconductors with no atom heavier than tellurium, r²SCAN's split-off energies were typically 5% under the measured ones (in Carrier and Wei, arXiv:cond-mat/0403409), while its gaps are usually too narrow, and its spin splittings have had only one test against measurement (Sakano et al., arXiv:1205.3005)."}, "notes": ["The bands, and so the gap, were made self-consistent with spin–orbit coupling, with no atom moved.", "The remaining notes are on the crystal's structure and ground state.", "The gap in r²SCAN is typically 20 to 30% too narrow, by our tests."], "caution": "The crystal's structure or ground state is in some doubt; see the notes after the results.", "structure": {"cell": {"a": 5.197, "c": 7.205}, "sites": [["K", "2a", 0, 0, 0], ["Be", "2c", 0, 0.5, 0.25], ["As", "2b", 0, 0, 0.5], ["O", "8g", 0.0956, 0.2487, 0.3675]], "relaxed_in": "r²SCAN", "starting_structure": "a calculated one from the Alexandria database"}, "values": {"r²SCAN_gap_without_the_coupling_eV": 5.21, "r²SCAN_gap_with_the_coupling_eV": 5.21, "valence_top_at": "Γ", "conduction_bottom_at": "Γ", "valence_spin_splitting_meV": 0, "valence_spin_splitting_coefficient_α_eV_Å": "under 0.05", "conduction_spin_splitting_meV": 0, "conduction_spin_splitting_coefficient_α_eV_Å": "under 0.05"}, "ground_state": {"method": "r²SCAN", "program": "dft", "energy_above_hull_meV_per_atom": 14, "magnetic_order": "none"}, "notes_on_the_results": {"notes": ["Without the coupling, neither edge is a threefold level that lies clear of the other bands, so no split-off energy is given.", "Spins at the valence edge: the band's two branches lie within 1 meV of each other. Near Γ they have no splitting that is linear in k, or one with a coefficient under 0.05 eV Å. The fit gives about 0.010, which is too small to be resolved here.", "Spins at the conduction edge: the band's two branches lie within 1 meV of each other. Near Γ they have no splitting that is linear in k, or one with a coefficient under 0.05 eV Å.", "The remaining notes are on the crystal's structure and ground state.", "The crystal lies 14 meV per atom above another structure of this formula, one built by analogy with a form of KBePO₄, in space group Pna2_1."]}, "run_times": {"this_property": ["r²SCAN+SOC single point with band energies (7 atoms, 108 k-points, with a search for the band edges over many further k-points): 10 s on 16 vCPUs (AMD EPYC)."]}}